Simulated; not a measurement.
{"series": "Guests making the same hops into vacancies of amorphous W₂C, in which only the guest changes", "guest": "K", "host": "amorphous W₂C", "what": "One K atom on a site of W, hopping into a vacancy of that site's element beside it. A real glass needn't diffuse by vacancies, which can close up, above all when it's warm.", "method": "Plane-wave PAW DFT in our DFT code, in neutral cells at the host's own lattice, with a Gaussian smearing of 0.1 eV and no vibrational terms. r²SCAN relaxed the atoms to about 0.025 eV/Å, and ran climbing-image elastic bands to 0.06, at the one k-point (¼, ¼, ¼) and without the program's default test that a top has only one unstable direction. Its energies are single points with a search for lower electronic states, on a shifted 2×2×2 mesh, with a smooth cutoff centred on 510 eV, and are extrapolated to no smearing. PBEsol and RPBE have the same structures, scaled to the host's volume in that functional, with no relaxation or search of their own, so a very low barrier can come out negative. They start from r²SCAN's state, or for a foreign guest from V to Ni afresh, with a moment on it.", "search": "The learned potential PET-MAD-S 1.6 tried 24 random vacancies, each with up to three of its nearest like atoms. 24 stayed open at both ends of a hop with a barrier, and each took its easiest such hop. r²SCAN ran 12 of them for the host's own atom, and these are among those that it confirmed. So they aren't a fair sample of all its sites, and probably favour that atom over a guest. A guest starts from that atom's band. The potential also relaxed three bowed paths for it, and r²SCAN ran the lowest that went another way, if that was about as low. Other neighbours' hops, and the vacancy's way back round the guest, weren't tried.", "definitions": "The substitution energy is that of exchanging a host atom for the guest, with both elements as reservoirs. It and the binding count from any lower state to which the host relaxed once its atom was put back (host_settled_by_eV). A vacancy's formation energy is against its own element too. The binding is positive where the guest makes the vacancy cheaper to form. The barrier is the path's top over its start. The activation over the host's own atom is the guest's barrier, less that atom's on the same hop and less the binding. An element's reference is its crystal, relaxed in each functional: body-centred cubic K; body-centred cubic W. A rate is (kT/h) exp(−barrier/kT), with that prefactor assumed, for a guest that is already at the start. It ignores the hop back, and so is no rate of diffusion. Neighbours lie within 0.45 Å of the sum of the two covalent radii. Charges and volumes are Bader's, and are null where the program warned of unstable basins at or beside the guest, and for Be, whose charges proved erratic. Moments are Hirshfeld's, and in a host that is otherwise no magnet a small one on the cell alone may be an artefact. atoms_near lists those within 3.6 Å of the guest, by their x, y and z from it in Å. band is at the one k-point, and gives each image's distance of the guest from its start in Å, and its energy in eV. Of the other bands, an unfinished one was usually stopped as too high, so its top is no saddle, and one to no well ends under 0.05 eV below its top. band's_warnings are the program's own codes. estimated_change_at_a_relaxed_volume_eV comes from the pressures and the bulk modulus, and isn't included in any value.", "lab_check": "This sort of host hasn't been checked. In metallic glasses, changes between guests in the main method's mean activation over the host's own atom missed those in measured activation energies of diffusion by 105% of their size.", "known_errors": "Sites differ, and one guest's barriers in one host scatter by a median 60% of their mean. A missed path leaves a barrier too high. Twice as many bowed paths from another seed moved 48 barriers by a mean of 0.000 eV (0.0% of their mean size). Going from the one k-point to the mesh moved 1309 barriers of voids and vacancies by a mean of 0.05 eV (5% of their mean size), and a 3×3×3 mesh then moved 16 voids' barriers by a mean of 0.02 eV (1% of their mean size). VASP's r²SCAN, on the same structures, differed from 23 barriers by a mean of 0.005 eV (0.5% of their mean size). The test of a top's order left 13 voids' barriers unchanged, 12 of them in metallic glasses. Three more, in trial cells of nitrides, gave no comparison, as the repeat found a lower start. No larger cell was tried.", "the_host": {"cells": "3 periodic cells with no surface, chosen from four or five for a low energy and no strong Bragg peak, though so small a cell can be partly ordered or demixed. Learned potentials quenched them from the melt (NEP89, under 1 GPa, at about 200 and 800 K/ps). The learned PET-MAD-S 1.6 annealed each briefly and kept whichever of 510 or more local disturbances, swaps of unlike atoms among them, lowered it, and r²SCAN relaxed it to about zero stress. Such a glass can still settle further, and a deposited film can be more porous, less pure or crystalline.", "atoms_in_a_cell": {"C": 36, "W": 72}, "in_r²SCAN_without_spin": {"density_g_cm3": 16.52, "one_cell's_rough_bulk_modulus_GPa": 310, "states_at_the_Fermi_level_per_eV_and_atom": 0.44, "mean_Bader_charges_e": {"C": -1.6, "W": 0.8}}}, "over_the_hops": {"on_W_sites": {"substitution_energy_eV": {"count": 4, "mean": {"r²SCAN": 3.69, "PBEsol": 4.0, "RPBE": 4.12}, "r²SCAN's_range": [2.67, 5.19], "r²SCAN's_standard_error": 0.53, "methods'_agreement_beyond_0.05_eV": {"on_each_member's_sign": {"agree": 4, "disagree": 0}, "on_each_pair's_order": {"agree": 6, "disagree": 0}}}, "binding_to_the_vacancy_eV": {"count": 1, "mean": {"r²SCAN": 0.98, "PBEsol": 1.01, "RPBE": 0.97}, "methods'_agreement_beyond_0.05_eV": {"on_each_member's_sign": {"agree": 1, "disagree": 0}}}, "barrier_eV": null, "activation_over_the_host's_own_atom_eV": null}}, "hops": [{"hop": 1, "cell": 2, "between_sites_of": "W", "no_barrier": "From both sites the guest relaxed to within 1 Å of one place, so it makes no hop between them.", "doubts": ["At the start, the guest lies over 1 Å from its place in the hop of the host's own atom."], "substitution_energy_eV": {"r²SCAN": 2.67, "PBEsol": 3.11, "RPBE": 3.06}, "binding_to_the_vacancy_eV": {"r²SCAN": 0.98, "PBEsol": 1.01, "RPBE": 0.97}, "barrier_of_the_host's_own_atom_eV": {"r²SCAN": 1.32, "PBEsol": 1.24, "RPBE": 1.26}, "vacancy's_formation_energy_with_no_guest_eV": {"r²SCAN": 1.78, "PBEsol": 2.27, "RPBE": 1.76}, "in_r²SCAN": {"with_no_vacancy": {"distance_from_the_site_Å": 0.8, "neighbours": {"C": {"count": 5, "shortest_Å": 2.5, "mean_Å": 2.73}, "W": {"count": 16, "shortest_Å": 2.93, "mean_Å": 3.37}}, "charge_e": 0.61, "volume_Å³": 13.4, "moment_μB": 0.0}, "at_the_start": {"neighbours": {"C": {"count": 5, "shortest_Å": 2.62, "mean_Å": 2.88}, "W": {"count": 15, "shortest_Å": 2.95, "mean_Å": 3.46}}, "charge_e": 0.67, "volume_Å³": 14.9, "moment_μB": 0.0, "atoms_near": "C -0.89 2.21 -1.10; C -1.05 -2.45 0.28; C 2.23 -1.12 -1.38; W 1.14 2.62 -0.73; C 2.57 -0.10 1.68; W -2.85 -1.27 -0.15; W -1.11 -1.94 2.22; C 0.00 1.56 2.75; W 0.84 -0.40 3.04; W 0.95 -3.06 0.32; W 2.02 1.84 1.83; C 0.18 -0.30 -3.30; W -2.78 1.17 -1.49; W 3.37 0.36 -0.36; W 2.06 0.70 -2.67; W -0.51 1.64 -3.02; W 1.06 -2.10 -2.72"}}}, {"hop": 2, "cell": 2, "between_sites_of": "W", "no_barrier": "From both sites the guest relaxed to within 1 Å of one place, so it makes no hop between them.", "no_binding": "The guest's places with and without the vacancy are 1.8 Å apart, so the difference between two sites would count as binding.", "doubts": ["At the start, the guest lies over 1 Å from its place in the hop of the host's own atom."], "substitution_energy_eV": {"r²SCAN": 5.19, "PBEsol": 5.37, "RPBE": 5.47}, "barrier_of_the_host's_own_atom_eV": {"r²SCAN": 1.02, "PBEsol": 0.95, "RPBE": 0.97}, "vacancy's_formation_energy_with_no_guest_eV": {"r²SCAN": -0.14, "PBEsol": 0.26, "RPBE": -0.09}, "in_r²SCAN": {"with_no_vacancy": {"distance_from_the_site_Å": 0.8, "neighbours": {"C": {"count": 5, "shortest_Å": 2.55, "mean_Å": 2.73}, "W": {"count": 13, "shortest_Å": 2.69, "mean_Å": 3.17}}, "charge_e": 0.49, "volume_Å³": 12.2, "moment_μB": 0.0}, "at_the_start": {"neighbours": {"C": {"count": 4, "shortest_Å": 2.38, "mean_Å": 2.69}, "W": {"count": 16, "shortest_Å": 2.47, "mean_Å": 3.44}}, "charge_e": 0.59, "volume_Å³": 13.6, "moment_μB": 0.0, "atoms_near": "C -0.29 -0.11 -2.36; W -0.31 0.56 2.39; C -1.43 -1.21 1.74; C 1.77 1.93 -0.12; W 0.67 1.78 -2.15; W -2.25 -2.06 -0.21; C -3.12 -0.12 -0.59; W 0.12 -2.76 1.66; W 1.61 -1.11 -2.62; W 3.12 0.66 -0.96; W 2.49 1.55 1.76; W -2.22 0.65 -2.53; C 3.42 -0.14 1.05; W 0.72 3.47 0.65"}}}, {"hop": 3, "cell": 3, "between_sites_of": "W", "no_barrier": "From both sites the guest relaxed to within 1 Å of one place, so it makes no hop between them.", "no_binding": "Beside the vacancy the guest led to an arrangement that is lower for the host's own atom too, and that gain would count as binding.", "substitution_energy_eV": {"r²SCAN": 3.57, "PBEsol": 3.78, "RPBE": 4.01}, "barrier_of_the_host's_own_atom_eV": {"r²SCAN": 0.36, "PBEsol": 0.34, "RPBE": 0.36}, "vacancy's_formation_energy_with_no_guest_eV": {"r²SCAN": 1.84, "PBEsol": 2.07, "RPBE": 1.82}, "in_r²SCAN": {"with_no_vacancy": {"distance_from_the_site_Å": 0.7, "neighbours": {"C": {"count": 4, "shortest_Å": 2.48, "mean_Å": 2.81}, "W": {"count": 16, "shortest_Å": 2.48, "mean_Å": 3.38}}, "charge_e": 0.56, "volume_Å³": 13.3, "moment_μB": 0.0}, "at_the_start": {"neighbours": {"C": {"count": 5, "shortest_Å": 2.71, "mean_Å": 2.88}, "W": {"count": 16, "shortest_Å": 3.09, "mean_Å": 3.47}}, "charge_e": 0.65, "volume_Å³": 14.7, "moment_μB": 0.0, "atoms_near": "C -1.77 1.90 0.76; C 2.10 0.91 1.50; C -0.12 -0.83 -2.65; C 1.61 -2.50 0.12; W 2.28 -1.17 1.73; W 2.91 0.98 -0.41; C -2.75 -1.45 -0.69; W -1.34 0.97 -2.73; W -2.20 -1.96 1.27; W -3.21 0.53 -0.09; W -1.24 -2.42 -1.89; W 1.26 2.76 -1.43; W -2.08 0.88 2.52; W -0.31 -1.10 3.28; W -1.68 2.94 -1.02"}}}, {"hop": 4, "cell": 3, "between_sites_of": "W", "no_barrier": "From both sites the guest relaxed to within 1 Å of one place, so it makes no hop between them.", "no_binding": "The guest's places with and without the vacancy are 1.0 Å apart, so the difference between two sites might count as binding.", "doubts": ["At the start, the guest lies over 1 Å from its place in the hop of the host's own atom."], "substitution_energy_eV": {"r²SCAN": 3.34, "PBEsol": 3.73, "RPBE": 3.96}, "barrier_of_the_host's_own_atom_eV": {"r²SCAN": 0.66, "PBEsol": 0.6, "RPBE": 0.65}, "vacancy's_formation_energy_with_no_guest_eV": {"r²SCAN": 0.94, "PBEsol": 1.28, "RPBE": 0.91}, "in_r²SCAN": {"with_no_vacancy": {"distance_from_the_site_Å": 0.6, "neighbours": {"C": {"count": 5, "shortest_Å": 2.6, "mean_Å": 2.8}, "W": {"count": 15, "shortest_Å": 2.78, "mean_Å": 3.34}}, "charge_e": 0.6, "volume_Å³": 13.5, "moment_μB": 0.0}, "at_the_start": {"neighbours": {"C": {"count": 5, "shortest_Å": 2.63, "mean_Å": 2.86}, "W": {"count": 13, "shortest_Å": 2.99, "mean_Å": 3.36}}, "charge_e": 0.65, "volume_Å³": 14.8, "moment_μB": 0.0, "atoms_near": "C -0.83 -0.65 2.41; C 1.36 1.85 -1.45; C -1.96 0.75 -1.77; W 0.98 2.80 0.38; W 0.11 -2.90 -0.78; C 3.00 -0.63 -0.08; W -1.08 -0.81 -2.79; C -1.98 -2.41 -0.17; W 0.40 0.69 3.21; W 0.97 -2.03 2.44; W -0.47 2.18 -2.48; W -3.14 -0.75 -0.88; W 2.83 0.03 1.86; C 0.20 2.56 2.26; W 2.39 -2.54 0.39; W -2.32 -1.91 1.90"}}}], "run_times": ["r²SCAN relaxations and elastic bands in our DFT code, for a hop into a vacancy, 4 runs (107 atoms): 27 to 54 s each on one H200.", "searches for lower electronic states, and single points in r²SCAN, PBEsol and RPBE, in our DFT code, 7 runs (107 to 108 atoms): 27 to 97 s each on one H200.", "a search for paths on the learned potential PET-MAD-S 1.6, 4 runs (107 atoms): 40 to 714 s each on 4 vCPUs (AMD EPYC).", "r²SCAN relaxations and elastic bands in our DFT code, for a hop into a vacancy, 4 runs (107 atoms): 17 to 18 s each on one H100.", "searches for lower electronic states, and single points in r²SCAN, PBEsol and RPBE, in our DFT code, 8 runs (107 to 108 atoms): 29 to 32 s each on one H100.", "r²SCAN relaxations in our DFT code, of a guest on the host's site, 4 runs (108 atoms): 280 to 554 s each on 8 vCPUs (AMD EPYC 9755, Intel Xeon).", "r²SCAN relaxation of an element's crystal in our DFT code, 2 runs (1 atoms): 8 to 9 s each on 8 vCPUs (AMD EPYC).", "PBEsol relaxation of an element's crystal in our DFT code, 2 runs (1 atoms): 7 s each on 8 vCPUs (AMD EPYC).", "RPBE relaxation of an element's crystal in our DFT code, 2 runs (1 atoms): 8 s each on 8 vCPUs (AMD EPYC)."]}